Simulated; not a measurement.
{"formula": "LaPdGe3", "space_group": "I4mm", "property": "optical response and colour of a metal", "method": {"name": "r²SCAN", "program": "dft", "known_error": "In our tests on 21 metals, its reflectance near 633 nm missed the measured one by 4 percentage points in the median, but by 19 to 28 in copper, TiN and AuAl₂, and in an earlier test by 38 in VN."}, "notes": ["The spectrum is that of independent particles, without local fields or spin–orbit coupling. The free electrons' damping isn't calculated, but taken as 0.1 eV. The transitions between bands are smeared by 0.1 eV, and their lifetimes, which would smooth peaks and dips, are left out.", "A reflectance is a flat surface's at normal incidence, and the colour is that of its mirror reflection in daylight. They and ε are means over polarisations. The film is free-standing and has that mean ε, and the sunlight is AM1.5G. The sphere is far smaller than the wavelength, and a value for a range is a mean over photon energy.", "r²SCAN misplaces the f levels of La, so the transitions from or to them are unreliable.", "The lowest plasmon is taken as the first energy at which ε₁ rises through zero with an ε₂ under 2, or under 5 if that zero is sharp. The strongest peak of energy loss can lie far higher. Over 8 eV ε₁ often grazes zero, so the plasmon can be many eV wide, and another zero could have counted. Its energy hasn't been tested against measurement."], "structure": {"cell": {"a": 4.536, "c": 9.865}, "sites": [["La", "2a", 0, 0, 0], ["Pd", "2a", 0, 0, 0.3471], ["Ge", "2a", 0, 0, 0.5971], ["Ge", "4b", 0, 0.5, 0.2402]], "relaxed_in": "r²SCAN", "starting_structure": "a calculated one from the Alexandria database"}, "values": {"unscreened_plasma_energy_of_free_electrons_eV": 4.83, "least_unscreened_plasma_energy_over_polarisations_eV": 2.93, "polarisation_of_plasmon_and_onset": "across c", "lowest_plasmon_eV": 14.83, "interband_onset_eV": null, "reflectance_percent": {"450 nm": 58, "550 nm": 57, "633 nm": 61, "650 nm": 61}, "permittivity_at_633_nm": {"ε1": -2.6, "ε2": 27}, "interband_ε2": {"0.5 eV": 31, "0.75 eV": 32, "1 eV": 26, "1.25 eV": 31, "1.5 eV": 31, "2 eV": 26, "3 eV": 18, "5 eV": 6.6}, "plasmonic_quality_−ε1/ε2_at_633_nm": 0.1, "colour_CIELAB": {"L*": 81, "a*": 3, "b*": 0, "C*": 3}, "sunlight_absorbed_by_an_opaque_piece_percent": 40, "daylight_through_a_10_nm_film_percent": 19, "width_of_hyperbolic_range_eV": 0.0, "absorption_of_a_small_sphere_in_water_um2_per_um3": {"400 to 700 nm": 12, "700 to 1350 nm": 4.0}, "mean_interband_ε2_from_800_to_2500_nm": 30}, "ground_state": {"method": "r²SCAN", "program": "dft", "energy_above_hull_meV_per_atom": 2, "magnetic_order": "none"}, "notes_on_the_results": {"notes": ["The free electrons' plasma energy is 4.83 eV (5.5 across c and 2.9 along c). The plasmon is given for light polarised across c, where the crystal conducts best. That polarisation's ε₁ first rises through zero at 1.13 eV, but with an ε₂ of 31 that is too damped to count as a plasmon. The lowest zero that is sharp, or has little loss, is the plasmon at 14.83 eV.", "Up to 8 eV, the mean ε₂ of the transitions between bands has a local peak of 32 at 1.4 eV. For light polarised across c, the ε₂ of the transitions between bands is already over 1 at 0.3 eV, the lowest energy that is looked at, so no onset is given. A clear window, in which it stays under 1 just above the plasmon, is looked for only where the plasmon lies under 5 eV.", "At 633 nm, by axis, ε is −6.7 + 27i across c and 5.6 + 28i along c. Depending on the polarisation, it reflects 63% across c and 56% along c, a contrast of 7 points.", "The absorption of a small sphere of it in water has no strong, clear peak between 0.5 and 5 eV, but rises to 78 μm² per μm³ by 5 eV. The sphere's plasmon needs ε₁ near −3.5 and a small ε₂.", "From 1.59 eV to 2.97 eV, ε₁ is negative for one polarisation and positive for another, and that is the widest of several such stretches. But to count as hyperbolic it has to be larger in size than ε₂ in both, and no such range is 0.05 eV wide. Within that stretch it comes nearest at 1.90 eV, where ε is −6.7 + 29i across c and 7.0 + 29i along c."]}, "run_times": {"this_property": ["r²SCAN single point with independent-particle optics (5 atoms, 600 k-points, 47 empty bands, k·p interpolation between the k-points): 6.4 min on 4 vCPUs (AMD EPYC)."]}}